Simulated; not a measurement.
{"formula": "GeAsSe", "space_group": "Pnna", "property": "a calculation that gave no result", "of": {"calculation": "a search for hops corrected by DFT", "settings": {"ion": "Se", "by": "interstitial", "charge": 0, "directions": 1}}, "method": {"name": "a search for hops corrected by DFT, for the crystal as relaxed in r²SCAN+rVV10", "program": "UPET 0.3.1, and the DFT code"}, "notes": ["The remaining notes are on the crystal's structure and ground state.", "The gap in r²SCAN+rVV10 is typically 20 to 30% too narrow, by our tests."], "structure": {"cell": {"a": 5.085, "b": 10.188, "c": 11.907}, "sites": [["Ge", "4c", 0.25, 0, 0.2343], ["Ge", "4d", 0.7052, 0.25, 0.25], ["As", "8e", 0.0785, 0.5855, 0.8688], ["Se", "8e", 0.0716, 0.6566, 0.39]], "relaxed_in": "r²SCAN+rVV10", "starting_structure": "a measured one from the Crystallography Open Database"}, "ground_state": {"method": "r²SCAN+rVV10", "program": "dft", "energy_above_hull_meV_per_atom": 0, "magnetic_order": "none"}, "notes_on_the_results": {"notes": ["No barrier is given for interstitial Se in a neutral cell, since one candidate hop's saddle wasn't reached or wasn't sought, and the learned potential's rough energy halfway along it leaves open that this hop gives a lower path. The search ran in the learned potential PET-MAD, in a supercell of 96 atoms that repeats every 14.4 Å, with the crystal's lattice held. The supercell is neutral, but its interstitial may pass charge to the crystal's bands, and a real one may be charged. As the potential relaxes it in this supercell, without DFT, the interstitial can rest in several forms. Form A is at (0.44, 0.16, 0.51), with 1 As at 2.25 Å and 1 Se at 2.84 Å. Form B, which is 0.01 eV higher, is at (0.75, 0.00, 0.09), with 4 Ge at 3.21 to 3.34 Å, 3 As at 3.66 to 4.23 Å, 2 Se at 2.46 to 2.76 Å and 2 more Se at 3.09 to 3.13 Å. Form C, which is 0.04 eV higher, is at (0.00, 0.00, 0.00), with 2 Ge at 3.28 to 3.33 Å, 2 Se at 2.42 to 2.66 Å and 2 more Se at 3.09 to 3.12 Å. Form D, which is 0.05 eV higher, is at (0.14, 0.36, 0.05), with 1 As at 2.24 Å, 3 more As at 2.86 to 3.32 Å and 3 Ge at 3.32 to 3.84 Å. Form E, which is 0.08 eV higher, is a pair of Se atoms 2.39 Å apart that share one Se site. Form F, which is 0.09 eV higher, is at (0.48, 0.19, 0.60), with 1 As at 2.31 Å and 1 Ge at 2.35 Å (1 atom of As has moved 1.3 Å). Form G, which is 0.11 eV higher, is a pair of Se atoms 2.33 Å apart that share one Se site. Form H is 0.15 eV higher. In r²SCAN+rVV10, form A is the lowest, and form D is 0.06 eV higher, form B is 0.15 eV higher, form E is 0.20 eV higher, form C is 0.21 eV higher, form F is 0.25 eV higher, form H is 0.33 eV higher and form G is 0.33 eV higher. Energies are counted from the interstitial's lowest form, and the potential's values, in the same supercell, are in brackets. Those values, all of the potential's other figures below and the lengths of the hops come from structures that the potential relaxed and DFT didn't. The interstitial's hops calculated in r²SCAN+rVV10 are one from form A to form D, of 1.14 Å, with its saddle at 0.08 eV (0.09); one from form D to form E, in which 2 atoms move together, by 1.06 and 0.84 Å, at 0.11 eV (0.18); one from form A to form E, in which 2 atoms move, but not in step, by 1.63 and 0.84 Å, at 0.28 eV (0.22); one from form B to form C, of 1.66 Å, at 0.39 eV (0.16). The potential's own energies, on structures that it relaxed and DFT didn't, give 0.16 eV in this supercell. Taken as they stand, DFT's give a path along a at 0.28 eV. That figure fails a check, so it may be far off, and doesn't count as a value. For such a defect a potential can be much farther from DFT than for a simple ion in a salt. In the supercell the potential has 0.16 eV for the saddle that limits its own easiest path, and on the same structures, with no atom moved, a second potential, PET-OMat, has 0.24 eV."]}, "run_times": {"this_calculation": ["The learned potential PET-MAD, relaxations and nudged elastic bands for an interstitial's hops, then single points of the smaller cell in PET-OMat (97 atoms, at least 31 paths, minima and saddles relaxed again with 193 atoms): 1.9 h on 16 vCPUs (AMD EPYC).", "The learned potential PET-MAD, finite-difference Hessian to precondition DFT's steps, 12 runs (97 atoms): 63 to 94 s each on 4 vCPUs, summing to 16 min.", "r²SCAN+rVV10 single point, 24 runs (97 atoms, 1 k-point, spin-polarised): 54 to 83 s each on 16 vCPUs (AMD EPYC), summing to 26 min.", "Together these used 39 vCPU-hours."]}}